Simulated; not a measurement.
{"formula": "BaTeF6", "space_group": "C2/m", "property": "electric field gradients and quadrupole couplings", "method": {"name": "r²SCAN", "program": "dft", "known_error": "In our tests on 74 crystals, 83 quadrupole couplings of various elements lay typically 10% from the measured ones, and within 25% four times in five, though small ones can be far off."}, "notes": ["The gradients are for atoms at rest. Vzz is the tensor's principal value of largest size. A coupling is the size of eQVzz/h, for the isotope's tabulated quadrupole moment Q (Stone, IAEA, INDC(NDS)-0833, 2021). A site's number counts its element's sites in the structure's order.", "Spin–orbit coupling is left out, which can move the gradients at and beside Te. In our tests it moved some heavy elements' by next to nothing, and Bi's in Bi₂Se₃ by over half.", "The remaining notes are on the crystal's structure and ground state.", "The gap of a halide in r²SCAN is typically 25 to 35% too narrow, by our tests.", "With spin–orbit coupling a gap in r²SCAN is usually too narrow, so it needn't be nearer the real one than the gap without."], "caution": "Some of these results are doubtful; see the notes after them.", "values": {"sites": {"Ba": {"Vzz_1e21_V_per_m2": -0.066, "asymmetry": 1.0, "isotope": "137Ba", "quadrupole_coupling_size_MHz": 0.378, "highest_NQR_line_MHz": 0.218}, "Te": {"Vzz_1e21_V_per_m2": 0.031, "asymmetry": 0.54}, "F1": {"Vzz_1e21_V_per_m2": 9.55, "asymmetry": 0.0}, "F2": {"Vzz_1e21_V_per_m2": 9.56, "asymmetry": 0.0}}}, "structure": {"cell": {"a": 11.41, "b": 6.616, "c": 6.585, "beta": 125.24}, "sites": [["Ba", "2a", 0, 0, 0], ["Te", "2d", 0, 0.5, 0.5], ["F", "4i", 0.2779, 0, 0.2476], ["F", "8j", 0.0151, 0.2776, 0.293]], "relaxed_in": "r²SCAN", "starting_structure": "a calculated one from the Alexandria database"}, "ground_state": {"method": "r²SCAN", "program": "dft", "energy_above_hull_meV_per_atom": 149, "magnetic_order": "none"}, "notes_on_the_results": {"notes": ["Where the asymmetry is near 1, Vzz's sign and axis say little.", "The remaining notes are on the crystal's structure and ground state.", "Started from a learned potential's guess instead, DFT relaxes the crystal into another form, with space group R-3m and 16.03 Å³ per atom, which is 43 meV per atom lower.", "The crystal lies 149 meV per atom above another structure of this formula, one built by analogy with a form of PbTeF₆, in space group P2_1/c.", "Another structure of this formula, a measured one (COD 1521201) in space group Fdd2, lies 147 meV per atom below the crystal."]}, "run_times": {"this_property": ["r²SCAN single point with electric field gradients (8 atoms, 192 k-points): 12 s on 4 vCPUs (AMD EPYC)."]}}